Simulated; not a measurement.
{"formula": "Bi2Ge2Te5", "space_group": "R3m", "property": "phonon spectrum", "method": {"name": "harmonic phonons by finite displacements in r²SCAN+rVV10", "program": "The DFT code for the forces and phonopy 4.13 for the interpolation, with our own scripts for the force constants and sums", "known_error": "In our tests of r²SCAN on insulators without moments, the highest optical frequency at Γ, without any longitudinal shift, was typically 1.3% from the measured one (91 crystals) and the entropy at 298 K 1.2% (62), with nine in ten within about 6 and 4%, but one soft polar mode was 30% too low."}, "notes": ["The force constants are from frozen waves at 4 distinct wavevectors, on a superlattice that is at least 8 Å across.", "The LO–TO splitting is from Born charges and ε∞ found by perturbation theory with r²SCAN.", "The sums over the modes are given whether or not the crystal survives to each temperature, and leave out anharmonicity and thermal expansion.", "An instability between the calculated wavevectors could be missed, as could a weak one to a uniform strain.", "The Debye temperature is that of a Debye spectrum with the same mean frequency, and can lie far from the usual one, which rests on the sound waves.", "The dispersion's lines are in the reciprocal axes of the conventional cell, and run from Γ up to the wave that doubles the primitive cell. A point with * is interpolated, which is least sure for the lowest branches, and can make a real mode imaginary. At ζ = 0 the longitudinal modes have their shift for that direction. On a superlattice under 10 Å across, a low mode with * can be off by half or more, as one was in our test of HfVGe.", "Wavevectors q are in the reciprocal axes of the conventional cell.", "The vibrations are calculated without spin–orbit coupling, which can shift them with such heavy atoms.", "The remaining notes are on the crystal's structure and ground state.", "Without spin–orbit coupling, the gap in r²SCAN+rVV10 of a compound of Pb, Bi or Po can be far wider than the real one, as it is in PbTe and Bi₂Te₃.", "With spin–orbit coupling a gap in r²SCAN+rVV10 is usually too narrow, so it needn't be nearer the real one than the gap without."], "caution": "Some of these results are doubtful; see the notes after them.", "values": {"has_imaginary_modes": false, "highest_frequency_cm-1": 183, "optical_frequencies_at_gamma_cm-1": [25, 25, 37, 37, 38, 51, 51, 55, 70, 79, 79, 99, 99, 106, 106, 116, 129, 129, 142, 146, 146, 154, 175, 183], "frequencies_at_zone_boundary_cm-1": {"q = (0, 0, 3/2)": [9, 9, 18, 22, 22, 29, 39, 39, 50, 50, 62, 67, 78, 78, 99, 99, 106, 106, 119, 129, 129, 146, 146, 146, 154, 175, 183], "q = (1/2, 0, 1/2)": [30, 38, 51, 52, 55, 56, 61, 67, 70, 75, 77, 86, 88, 96, 100, 103, 103, 113, 113, 114, 122, 129, 130, 133, 137, 159, 173], "q = (0, 1/2, 1)": [30, 38, 51, 52, 56, 56, 60, 67, 71, 74, 77, 86, 88, 96, 100, 103, 103, 113, 113, 114, 123, 128, 130, 133, 137, 159, 173]}, "dispersion_cm-1": {"(ζ, 0, 0)": {"ζ = 0": [0, 0, 0, 25, 25, 37, 38, 38, 51, 51, 55, 70, 79, 94, 99, 106, 106, 108, 116, 129, 141, 142, 146, 146, 154, 175, 183], "ζ = 3/4*": [31, 38, 41, 44, 46, 46, 54, 57, 60, 66, 68, 77, 87, 98, 99, 101, 102, 116, 119, 126, 129, 134, 141, 146, 147, 164, 170], "ζ = 3/2": [30, 38, 51, 52, 55, 56, 61, 67, 70, 75, 77, 86, 88, 96, 100, 103, 103, 113, 113, 114, 122, 129, 130, 133, 137, 159, 173]}, "(ζ, ζ, 0)": {"ζ = 0": [0, 0, 0, 25, 25, 37, 38, 38, 51, 51, 55, 70, 79, 94, 99, 106, 106, 108, 116, 129, 141, 142, 146, 146, 154, 175, 183], "ζ = 1/3*": [39, 40, 50, 54, 58, 63, 64, 65, 78, 80, 86, 91, 95, 96, 96, 107, 107, 108, 110, 119, 125, 129, 131, 135, 143, 145, 146], "ζ = 1/2": [30, 38, 51, 52, 56, 56, 60, 67, 71, 74, 77, 86, 88, 96, 100, 103, 103, 113, 113, 114, 123, 128, 130, 133, 137, 159, 173]}, "(0, 0, ζ)": {"ζ = 0": [0, 0, 0, 25, 25, 37, 37, 39, 51, 51, 55, 71, 79, 79, 99, 99, 106, 106, 119, 129, 129, 146, 146, 147, 154, 175, 183], "ζ = 3/4*": [6, 6, 11, 24, 24, 35, 38, 38, 50, 50, 58, 69, 78, 78, 99, 99, 106, 106, 119, 129, 129, 146, 146, 146, 154, 175, 183], "ζ = 3/2": [9, 9, 18, 22, 22, 29, 39, 39, 50, 50, 62, 67, 78, 78, 99, 99, 106, 106, 119, 129, 129, 146, 146, 146, 154, 175, 183]}}, "density_of_states": {"bin_width_cm-1": 10, "percent_of_modes": [0, 0, 1, 6, 8, 12, 7, 7, 6, 8, 8, 8, 8, 7, 6, 3, 3, 1, 0]}, "mean_frequency_cm-1": 93, "mean_frequency_by_element_cm-1": {"Bi": 72, "Ge": 117, "Te": 93}, "debye_temperature_of_the_mean_frequency_K": 179, "widest_gap_cm-1": 0, "zero_point_energy_meV_per_atom": 17.3, "vibrational_free_energy_meV_per_atom": {"50 K": 16, "100 K": 7, "200 K": -25, "298 K": -69, "600 K": -248, "1000 K": -545}, "vibrational_entropy_J_per_K_mol_atoms": {"50 K": 9.6, "100 K": 22.2, "200 K": 38.0, "298 K": 47.6, "600 K": 64.9, "1000 K": 77.6}, "isochoric_heat_capacity_J_per_K_mol_atoms": {"50 K": 14.4, "100 K": 21.2, "200 K": 23.9, "298 K": 24.5, "600 K": 24.8, "1000 K": 24.9}, "isochoric_specific_heat_at_298_K_J_per_g_K": 0.183, "mean_on_site_force_constant_N_per_m": {"Bi": 78, "Ge": 66, "Te": 73}, "rms_displacement_along_one_axis_at_298_K_Å": {"Bi": 0.117, "Ge": 0.123, "Te": 0.111}, "rms_displacement_along_one_axis_at_0_K_Å": {"Bi": 0.038, "Ge": 0.049, "Te": 0.041}, "rms_displacement_by_axis_at_298_K_Å": {"Bi": {"c": 0.135, "perpendicular to c": 0.106}, "Ge": {"c": 0.125, "perpendicular to c": 0.122}, "Te": {"c": 0.122, "perpendicular to c": 0.105}}}, "measured": ["Measured on Ge2Bi2Te5 (P-3m1): standard entropy 453.5 J/(mol K) (polycrystal, 298 K, EMF of concentration cells).", "Measured on Ge2Bi2Te5 (P-3m1): standard entropy 453.5 J/(mol K), or 50.39 J/(K·mol of atoms) (polycrystal, 298 K, EMF of concentration cells)."], "structure": {"cell": {"a": 4.264, "c": 54.364}, "sites": [["Bi", "3a", 0, 0, 0], ["Bi", "3a", 0, 0, 0.4108], ["Ge", "3a", 0, 0, 0.1944], ["Ge", "3a", 0, 0, 0.5936], ["Te", "3a", 0, 0, 0.1099], ["Te", "3a", 0, 0, 0.2999], ["Te", "3a", 0, 0, 0.5025], ["Te", "3a", 0, 0, 0.7045], ["Te", "3a", 0, 0, 0.9013]], "relaxed_in": "r²SCAN+rVV10", "starting_structure": "a calculated one from the Alexandria database"}, "ground_state": {"method": "r²SCAN+rVV10", "program": "dft", "energy_above_hull_meV_per_atom": 48, "magnetic_order": "none"}, "notes_on_the_results": {"notes": ["The optical frequencies at Γ are without the shift of the longitudinal modes, which takes none above the highest.", "The zone's boundary is listed only where a wave doubles the cell. The softest mode there has 52% of its kinetic energy on Te and 39% on Bi, and moves the atoms mostly perpendicular to c.", "The spectrum has no gap wider than 6 cm⁻¹.", "The displacements are rough, since they rest on long waves that slide layers, chains or molecules past one another.", "The remaining notes are on the crystal's structure and ground state.", "Another structure of this formula, one from the Materials Project in space group P-3m1, lies 12 meV per atom below the crystal."]}, "run_times": {"this_property": ["r²SCAN+rVV10 single point (9 atoms, 200 k-points): 30 s on 4 vCPUs (AMD EPYC).", "r²SCAN+rVV10 single point, 63 runs: from 16 s (9 atoms, 200 k-points) to 69 s (18 atoms, 100 k-points) on 16 vCPUs (AMD EPYC), summing to 45 min.", "r²SCAN DFPT permittivity and Born charges with their ground state (9 atoms, 169 k-points, 1,728-point k-mesh for the density and further k-points of its own for the field's response): 10 min on 16 vCPUs (AMD EPYC).", "phonopy, phonon spectrum and thermal properties from given force constants (9 atoms): 2 s on 4 vCPUs (Intel Xeon).", "phonopy, phonon density of states from given force constants (9 atoms): 2 s on 4 vCPUs (Intel Xeon).", "phonopy, phonon dispersion from given force constants (9 atoms): 1 s on 4 vCPUs (Intel Xeon).", "Together these used 15 vCPU-hours."]}}